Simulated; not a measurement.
{"material": "amorphous Si₂N₂O", "defect": "N in place of O", "method": "These results are calculated by density functional theory, in the hybrid HSE06 unless a key names another functional. The film is modelled by 6 periodic cells, with no surface, which were chosen from 32 for a low energy, a wide gap and few dangling bonds. First the learned potential PET-MAD-S 1.6 quenched 1 from the melt at about 60 K/ps, with springs to keep hot anions from pairing; learned NEP potentials quenched 5 from the melt at about 4 K/ps and a chosen density, with springs against gas molecules, and the learned PET-MAD-S 1.6 annealed those. r²SCAN then aged each by keeping whichever of over 100 local disturbances lowered it, and r²SCAN+rVV10 relaxed it to zero stress. Plain r²SCAN then relaxed its atoms once more. Each site is a random O atom of a cell. The film only relaxes about the defect, and isn't melted or annealed with it, so an impurity that was there during growth may be bonded otherwise. Our plane-wave PAW DFT code relaxed each charge at fixed volume and spin, first in r²SCAN (500 eV) from distorted starts and from the neighbouring charges' structures, and then in HSE06 (450 eV) from the best of those, at the k-point (¼, ¼, ¼), with Γ too for the band edges. Spin–orbit coupling and zero-point motion are left out. Charged cells have Kumagai and Oba's correction, and vertical levels that of Gake et al., both in our own code, with the film's dielectric constants from perturbation theory in r²SCAN, at Γ in one to three of its cells.", "known_error": "In our tests, mostly on vacancies, H and main-group guests in oxides and nitrides, a site's thermodynamic level in HSE06 moved by 0.05 eV in VASP at the same structures (root mean square), by 0.2 in a cell four times as large, and by 0.2 with 60% more starts, which moved a mean of six sites by 0.1. Most hardly moved, and a few by 1 eV or more. Those starts moved HSE06's vertical levels by 0.4 eV, and formation energies in both HSE06 and r²SCAN by 0.2, apart from two sites in Si₃N₄. Where we compared them, HSE06's gaps of such cells lay from about 1.5 eV under measured ones (SiO₂ and AlN) to about 1 over (Nb₂O₅), so whether a level near an edge is in a real film's gap isn't settled.", "check_against_measurements": "We found no measured level of an identified defect in an amorphous nitride. In HSE06, eleven vertical levels in amorphous oxides were 0.9 eV from measured absorption, photoemission and detrapping energies (root mean square), which misses our bar of 0.6, though an absorption also has the attraction that these leave out. The error in a change was 1.2 eV, against 2.1 for predicting none. HSE06's thermodynamic levels in two silicate glasses failed against redox potentials in melts: under 80% of pairs were in order, and changes were worse than predicting none. A melt compensates each charge and these cells don't, and the errors follow the defect's charge, by about 1 eV for each unit.", "definitions": "A level is the Fermi level at which two relaxed charges are equal in energy, whatever barrier lies between them. A vertical level keeps the atoms of its first charge, and has no attraction between electron and hole. Each method's edges are its own highest filled and lowest empty levels of the same cell with nothing added. They can be tail states, and they and the film's own traps can lie on the miscoordinated atoms that a fast quench leaves. U is the level at which a charge gains an electron less that at which it loses one. It is given only at sites where every carrier is on or beside the defect, so its mean needn't be the difference of the mean levels. A carrier counts as spread if under about half of it lies in a sphere of 15 atoms' volume. So small a cell can't hold a shallow, hydrogen-like state. A state with no unpaired electron is spin-restricted. Each method has its own state of each charge, which is the lowest that it found, except that one with a spread carrier has to be 0.7 eV lower to count, and one with a carrier trapped elsewhere 0.5 eV. Charges that weren't tried can be lower, as the film itself can trap further carriers. A bond is any contact within 0.45 Å of the covalent radii's sum that no third atom bridges at over 80°. Formation energies have the Fermi level at the method's own valence edge, and exchange atoms with N₂ molecules and O₂ molecules. They leave out what the glass itself gained, where undoing the defect shows a gain.", "charges_tried": ["+1", "0", "−1"], "sites": 6, "levels": [{"charges": "+1/0", "above_valence_edge_in_hse06_ev": {"mean": 0.61, "standard_deviation": 0.74, "sites": 6}, "below_conduction_edge_in_hse06_ev": {"mean": 4.08, "standard_deviation": 0.62, "sites": 6}, "above_valence_edge_by_site_in_hse06_ev": [0.82, 1.07, -0.54, 1.35, -0.06, 1.01], "above_valence_edge_where_all_carriers_are_on_or_beside_the_defect_in_hse06_ev": {"mean": 0.79, "standard_deviation": 0.61, "sites": 4}, "above_valence_edge_in_r2scan_ev": {"mean": -0.06, "standard_deviation": 0.64, "sites": 6}, "notes_on_hse06": ["At 2 of the 6 sites it lies below the valence edge, so charge +1 is at best metastable.", "At 1 of the 6 sites a carrier lies mainly on the film's atoms beyond the defect's first neighbours at charge 0, in a trap that the film has anyway or that the defect made.", "At 1 of the 6 sites the spin changes on the atoms beside the N, and hardly on the N itself.", "At 1 of the 6 sites a carrier lies mainly on the film's atoms beyond the defect's first neighbours at charge +1, in a trap that the film has anyway or that the defect made."]}, {"charges": "0/−1", "above_valence_edge_in_hse06_ev": {"mean": 1.43, "standard_deviation": 0.38, "sites": 6}, "below_conduction_edge_in_hse06_ev": {"mean": 3.25, "standard_deviation": 0.22, "sites": 6}, "above_valence_edge_by_site_in_hse06_ev": [1.71, 1.52, 0.69, 1.4, 1.65, 1.61], "above_valence_edge_where_all_carriers_are_on_or_beside_the_defect_in_hse06_ev": {"mean": 1.58, "standard_deviation": 0.12, "sites": 5}, "above_valence_edge_in_r2scan_ev": {"mean": 0.86, "standard_deviation": 0.39, "sites": 6}, "notes_on_hse06": ["At 1 of the 6 sites a carrier lies mainly on the film's atoms beyond the defect's first neighbours at charge 0, in a trap that the film has anyway or that the defect made.", "At 1 of the 6 sites the spin changes on the atoms beside the N, and hardly on the N itself."]}], "vertical_levels": [{"from_charge": "+1", "to_charge": "0", "above_valence_edge_in_hse06_ev": {"mean": 4.3, "sites": 1}, "below_conduction_edge_in_hse06_ev": {"mean": 0.41, "sites": 1}, "above_valence_edge_by_site_in_hse06_ev": [null, null, null, null, 4.3, null], "notes_on_hse06": ["At 5 of the 6 sites there is no value, as a carrier lay away from the defect, the orbital nearest the gap wasn't the defect's, the changed state wasn't found on it, or a calculation failed. The mean leaves such sites out."]}, {"from_charge": "0", "to_charge": "−1", "above_valence_edge_in_hse06_ev": {"mean": 2.66, "standard_deviation": 0.21, "sites": 5}, "below_conduction_edge_in_hse06_ev": {"mean": 2.12, "standard_deviation": 0.18, "sites": 5}, "above_valence_edge_by_site_in_hse06_ev": [2.94, 2.52, null, 2.4, 2.75, 2.66], "notes_on_hse06": ["At 1 of the 6 sites there is no value, as a carrier lay away from the defect, the orbital nearest the gap wasn't the defect's, the changed state wasn't found on it, or a calculation failed. The mean leaves such sites out."]}, {"from_charge": "−1", "to_charge": "0", "above_valence_edge_in_hse06_ev": {"mean": 0.62, "standard_deviation": 0.06, "sites": 5}, "below_conduction_edge_in_hse06_ev": {"mean": 4.15, "standard_deviation": 0.19, "sites": 5}, "above_valence_edge_by_site_in_hse06_ev": [0.71, 0.63, null, 0.53, 0.62, 0.65], "notes_on_hse06": ["At 1 of the 6 sites there is no value, as a carrier lay away from the defect, the orbital nearest the gap wasn't the defect's, the changed state wasn't found on it, or a calculation failed. The mean leaves such sites out."]}], "u_by_charge_in_hse06_ev": {"0": {"mean": 0.78, "standard_deviation": 0.71, "sites": 4}}, "states_in_hse06": [{"charge": "+1", "sites_by_where_its_carriers_lie": {"on or beside the defect": 5, "some trapped elsewhere in the film": 1}, "sites_where_it_is_the_lowest_of_the_charges_tried_somewhere_in_the_gap": 4, "sites_by_unpaired_electrons": {"0": 5, "2": 1}, "sites_by_element_with_most_spin": {"N": 1}, "sites_with_a_new_bond_between_anions": {"N–N": 5}, "the_guests_spin_and_bonds_are_of": "the 5 of these sites with no carrier elsewhere", "bonds_of_the_added_N": {"Si": {"mean_number": 2.2, "mean_length_angstrom": 1.75}, "N": {"mean_number": 0.8, "mean_length_angstrom": 1.55}}, "formation_energy_in_hse06_ev": {"mean": 4.38, "standard_deviation": 0.75, "sites": 6}, "formation_energy_in_r2scan_ev": {"mean": 4.93, "standard_deviation": 0.66, "sites": 6}}, {"charge": "0", "sites_by_where_its_carriers_lie": {"on or beside the defect": 5, "some trapped elsewhere in the film": 1}, "sites_where_it_is_the_lowest_of_the_charges_tried_somewhere_in_the_gap": 6, "sites_by_unpaired_electrons": {"1": 6}, "sites_by_element_with_most_spin": {"N": 6}, "the_guests_spin_and_bonds_are_of": "the 5 of these sites with no carrier elsewhere", "spin_on_the_added_N_where_the_state_has_unpaired_electrons": {"mean": 0.64, "standard_deviation": 0.33, "sites": 5}, "bonds_of_the_added_N": {"Si": {"mean_number": 2.2, "mean_length_angstrom": 1.71}}, "formation_energy_in_hse06_ev": {"mean": 4.99, "standard_deviation": 0.31, "sites": 6}, "formation_energy_in_r2scan_ev": {"mean": 4.87, "standard_deviation": 0.3, "sites": 6}}, {"charge": "−1", "sites_where_it_is_the_lowest_of_the_charges_tried_somewhere_in_the_gap": 6, "sites_by_unpaired_electrons": {"0": 6}, "bonds_of_the_added_N": {"Si": {"mean_number": 2.3, "mean_length_angstrom": 1.69}}, "formation_energy_in_hse06_ev": {"mean": 6.42, "standard_deviation": 0.65, "sites": 6}, "formation_energy_in_r2scan_ev": {"mean": 5.73, "standard_deviation": 0.63, "sites": 6}}], "film": {"cells": 6, "atoms_in_a_cell": {"N": 44, "O": 22, "Si": 44}, "atoms_of_all_its_cells_by_number_of_bonds_in_r2scan": {"N": {"2": 3, "3": 257, "4": 4}, "O": {"2": 128, "3": 4}, "Si": {"4": 259, "5": 5}}, "density_in_r2scan_rvv10_g_per_cm3": 2.84, "static_dielectric_constant_in_r2scan": 6.31, "electronic_dielectric_constant_in_r2scan": 3.33, "gap_in_hse06_ev": 4.68, "gap_in_r2scan_ev": 3.73, "cells_found_to_trap_one_hole_stably_with_nothing_added_in_hse06": "6 of 6", "level_of_that_hole_above_valence_edge_in_hse06_ev": {"mean": 0.44, "standard_deviation": 0.3, "sites": 6}, "cells_found_to_trap_one_electron_stably_with_nothing_added_in_hse06": "6 of 6", "level_of_that_electron_above_valence_edge_in_hse06_ev": {"mean": 3.75, "standard_deviation": 0.5, "sites": 6}}, "run_times": ["a batch of r²SCAN relaxations in our DFT code, 65 runs (110 atoms): 11 to 696 s each on 16 vCPUs (AMD EPYC).", "a batch of r²SCAN single points in our DFT code, 6 runs (110 atoms): 8 to 13 s each on 16 vCPUs (AMD EPYC).", "a batch of HSE06 relaxations in our DFT code, 33 runs (2 to 110 atoms): 13 to 1,413 s each on 16 vCPUs (AMD EPYC).", "a batch of HSE06 single points in our DFT code, 11 runs (110 atoms): 23 to 498 s each on 16 vCPUs (AMD EPYC)."]}